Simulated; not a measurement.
{"formula": "Pb3SnTe4", "space_group": "Pm-3m", "property": "Seebeck coefficient against doping and temperature", "of": {"carriers": "holes"}, "method": {"name": "Boltzmann equation at a constant relaxation time, on HSE06's bands with spin–orbit coupling, as our own script fitted them to its levels and r²SCAN's", "program": "The DFT code and BoltzTraP2 26.3.1", "known_error": "In our tests on five undoped semimetals at 300 K, it had the wrong sign in two, and missed the measured coefficients by 8 to 79 μV/K, while it gave another, Fe₂VAl, a false gap of about 1 eV. In later tests with the DFT code on ScAs and WSi₂, whose bands overlap by over 1 eV, it had the right signs, and missed their small coefficients by up to 7 μV/K. Our only test on a doped crystal whose bands overlap by over 0.1 eV in r²SCAN was Cu₃SbSe₄, which is really a semiconductor, and there it missed measured coefficients by up to 370 μV/K."}, "notes": ["Each mass is that of one parabolic band with as many holes and the same conductivity or Seebeck coefficient. Those are of the holes alone, and count the undoped crystal's own among them.", "While one sign of carrier conducts, the coefficient depends on how the relaxation time changes with energy, and not on its length. The second set of values has scattering in proportion to the density of states, which in doped crystals missed measurements by more, nearly always falling short, and sometimes had the wrong sign. Among undoped semimetals it had the measured sign in CoSi, NbP, NbAs, TaAs and ScAs, but on r²SCAN's bands not in Fe₂VAl.", "Doping only moves the Fermi level in the static crystal's bands, which is crude at 10²¹ per cm³. Phonon drag and polarons are left out, and whether the crystal can be so doped or so heated isn't calculated.", "The remaining notes are on the crystal's structure and ground state.", "Without spin–orbit coupling, the gap in r²SCAN+rVV10 of a compound of Pb, Bi or Po can be far wider than the real one, as it is in PbTe and Bi₂Te₃.", "With spin–orbit coupling a gap in r²SCAN+rVV10 is usually too narrow, so it needn't be nearer the real one than the gap without."], "caution": "Some of these results are doubtful; see the notes after them.", "structure": {"cell": {"a": 6.454}, "sites": [["Pb", "3c", 0, 0.5, 0.5], ["Sn", "1a", 0, 0, 0], ["Te", "1b", 0.5, 0.5, 0.5], ["Te", "3d", 0.5, 0, 0]], "relaxed_in": "r²SCAN+rVV10", "starting_structure": "an ordered model of a disordered alloy, made by putting other elements into a structure from the Materials Project or the Crystallography Open Database and relaxing it with the learned potential PET-OMat"}, "values": {"net_doping_per_cm3": [1e+18, 1e+19, 1e+20, 1e+21], "seebeck_coefficient_microvolt_per_K": {"300 K": [13, 42, 46, 42], "600 K": [-30, 13, 129, 76], "900 K": [-35, -1, 169, 102]}, "seebeck_coefficient_with_scattering_by_density_of_states_microvolt_per_K": {"300 K": [-33, -24, -20, 25], "600 K": [-16, -19, -26, 25], "900 K": [-18, -20, -28, 10]}, "conductivity_over_relaxation_time_1e18_per_ohm_m_s": {"300 K": [2.7, 3.4, 9.4, 110], "600 K": [4.1, 4.2, 10, 95], "900 K": [6.4, 6.3, 11, 84]}, "undoped_seebeck_coefficient_microvolt_per_K": {"300 K": 6, "600 K": -35, "900 K": -39}, "undoped_seebeck_coefficient_with_scattering_by_density_of_states_microvolt_per_K": {"300 K": -30, "600 K": -15, "900 K": -18}, "undoped_conductivity_over_relaxation_time_1e18_per_ohm_m_s": {"300 K": 2.7, "600 K": 4.2, "900 K": 6.5}, "undoped_carriers_of_each_sign_per_cm3": {"300 K": 4.1e+18, "600 K": 9.2e+18, "900 K": 1.9e+19}, "fermi_level_below_the_valence_band_top_eV": {"300 K": [0.0, 0.03, 0.26, 0.49], "600 K": [-0.01, 0.02, 0.22, 0.48], "900 K": [-0.01, 0.01, 0.17, 0.45]}, "conductivity_mass_in_electron_masses": {"300 K": [0.13, 0.14, 0.3, 0.26], "600 K": [0.17, 0.18, 0.28, 0.3], "900 K": [0.22, 0.23, 0.28, 0.34]}, "seebeck_mass_in_electron_masses": {"300 K": [0.26, 0.21, 0.33, 1.4], "600 K": [0.21, 0.21, 0.56, 1.3], "900 K": [0.36, 0.38, 0.7, 1.2]}, "highest_power_factor_over_relaxation_time_1e10_W_per_m_K2_s": {"300 K": 45, "600 K": 80, "900 K": 100}, "doping_at_that_power_factor_per_cm3": {"300 K": 4e+20, "600 K": 5e+20, "900 K": 6e+20}, "seebeck_coefficient_at_that_power_factor_microvolt_per_K": {"300 K": 96, "600 K": 126, "900 K": 140}, "with_a_coefficient_of_at_least_100_microvolt_per_K": {"highest_power_factor_over_relaxation_time_1e10_W_per_m_K2_s": {"300 K": 45}, "doping_at_that_power_factor_per_cm3": {"300 K": 4e+20}, "seebeck_coefficient_at_that_power_factor_microvolt_per_K": {"300 K": 100}}, "overlap_of_these_bands_eV": 0.12}, "ground_state": {"method": "r²SCAN+rVV10", "program": "dft", "energy_above_hull_meV_per_atom": 5, "magnetic_order": "none"}, "notes_on_the_results": {"notes": ["The bands are r²SCAN's, corrected by a fit to HSE06's own levels at 58 k-points. Near the edges the fit misses a point that is left out of it by about 30 meV, on average.", "The bands have an overlap of 0.12 eV, against an overlap of 0.14 eV in r²SCAN with spin–orbit coupling. A narrow gap or an overlap can change much with the method, and these results with it.", "Within 0.3 eV of their top, the valence bands have maxima at a point near k = (0.5, 0.5, 0.45) (one valley), at R (one valley, shared by 2 bands, 0.28 eV lower) and at R (one valley, 0.29 eV lower). Here k is in the reciprocal axes of the conventional cell. Valleys with a barrier of under 15 meV between them count as one. Where two bands cross, the interpolation can make the crossing look like a valley.", "The sums count the calculated bands' states within 1.2 eV of the band edges, with BoltzTraP2's limit on the Fermi function's argument (fd._FD_XMAX) set to 60. For the second set, our script finds the mean squared velocity at each energy in bins of 0.005 meV, on up to eight randomly shifted k-meshes.", "BoltzTraP2 interpolated the bands from 110 k-points that symmetry leaves distinct, and misses further points near the edges by about 5 meV. As a check, the sums were repeated with those further points in the interpolation, and on a coarser mesh of the interpolated bands, each time with other random shifts. That changes the given tables of Seebeck coefficients and conductivities by 5% or less, with a coefficient's size taken as at least 86 μV/K and at most 500.", "The undoped crystal's own electrons and holes change the coefficient by 10 μV/K or more up to 10¹⁹ per cm³ at 300 K, up to 10¹⁹ at 600 K and up to 10²⁰ at 900 K, and the second set's often at heavier doping and lower temperature too. Those values, of which some even have their sign reversed, hang on the overlap, and on giving electrons and holes the same relaxation time.", "The undoped values hang on the overlap, and the coefficient above all on the assumption that electrons and holes have the same relaxation time. At 300 K the two sets disagree even in its sign, so the bands alone don't settle it.", "The highest power factor is sought among the dopings of 10¹⁷ to 10²¹ per cm³ that give the coefficient the carriers' own sign, and leave the Fermi level within 0.5 eV of the overlap. At 300 K its coefficient is under 100 μV/K in size, so the carriers' own conduction of heat would leave a poor thermoelectric."]}, "run_times": {"this_property": ["r²SCAN single point, 2 runs (8 atoms): 3 s (32 k-points) and 5 s (128 k-points) on 4 vCPUs (AMD EPYC).", "r²SCAN single point with band energies, 3 runs (8 atoms, 5×5×5 k-mesh): from 4 s (bands at 2 k-points) to 10 s (bands at 36 k-points) on 4 vCPUs (AMD EPYC), summing to 19 s.", "r²SCAN+SOC single point with band energies, 4 runs (8 atoms, 5×5×5 k-mesh): from 8 s (bands at 14 k-points) to 30 s (bands at 108 k-points) on 16 vCPUs (AMD EPYC), summing to 78 s.", "r²SCAN+SOC single point with band energies (8 atoms, 5×5×5 k-mesh, bands at 4 k-points): 16 s on 4 vCPUs (AMD EPYC).", "Gaussian-process model of a hybrid's correction to the bands, 5 runs: 1 to 2 s each on 4 vCPUs (AMD EPYC), summing to 8 s.", "HSE06+SOC single point with band energies, 5 runs (8 atoms, 3×3×3 k-mesh, light settings): from 2.0 min to 2.4 min (both of those: bands at 12 k-points) on 16 vCPUs (AMD EPYC), summing to 11 min.", "BoltzTraP2, band interpolation and Boltzmann transport, 3 runs (8 atoms, 12 bands): from 11 s to 34 s (both of those: 110 irreducible k-points) on 4 vCPUs (AMD EPYC), summing to 58 s.", "BoltzTraP2, band interpolation and search for valleys (8 atoms, 12 bands, 110 irreducible k-points): 6 s on 4 vCPUs (AMD EPYC).", "Together these used 3.4 vCPU-hours."]}}